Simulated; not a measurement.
{"formula": "Cs2Ag(CO3)2", "space_group": "C2/m", "property": "effective masses", "method": {"name": "r²SCAN without spin–orbit coupling or phonons, as the bare bands' conductivity masses, averaged over each edge's carriers at 300 K", "program": "The DFT code and BoltzTraP2 26.3.1", "known_error": "We have no test on magnets, whose masses depend strongly on the functional."}, "notes": ["A carrier's mass is the harmonic mean over directions.", "The distance to the next band is the least at one k-point, among the states within 0.1 eV of the edge.", "The moments are held in their order, which a real crystal may have lost at 300 K. Another order, even of nearly the same energy, can halve or double a heavy mass.", "Values are capped at 50 mₑ. A heavier mass is only rough, and the interpolation's noise can make it far too light.", "The remaining notes are on the crystal's structure and ground state.", "r²SCAN can choose the wrong magnetic order, or give one to a crystal that really has none."], "caution": "Some of these results are doubtful; see the notes after them.", "values": {"electron_mass_mₑ": 0.54, "electron_masses_by_direction_mₑ": {"along b": 0.18, "across that direction": "over 50"}, "electron_density_of_states_mass_mₑ": 6.8, "effective_density_of_conduction_states_at_300_K_per_cm3": 4.4e+20, "distance_to_the_next_conduction_band_of_its_spin_eV": 3.69, "hole_mass_mₑ": 0.46, "hole_masses_by_direction_mₑ": {"along b": 0.15, "across that direction": "over 50"}, "hole_density_of_states_mass_mₑ": 6.0, "effective_density_of_valence_states_at_300_K_per_cm3": 3.7e+20, "distance_to_the_next_valence_band_of_its_spin_eV": 0.53}, "structure": {"cell": {"a": 12.304, "b": 5.164, "c": 6.951, "beta": 115.22}, "sites": [["Cs", "4i", 0.1862, 0, 0.6909], ["Ag", "2a", 0, 0, 0], ["C", "4i", 0.495, 0, 0.207], ["O", "4i", 0.3827, 0, 0.1338], ["O", "8j", 0.0584, 0.2871, 0.2498]], "relaxed_in": "r²SCAN", "starting_structure": "a calculated one from the Alexandria database"}, "ground_state": {"method": "r²SCAN", "program": "dft", "energy_above_hull_meV_per_atom": 0, "magnetic_order": "antiferromagnetic"}, "notes_on_the_results": {"notes": ["Electrons: 0.18 mₑ along b and over 190 across that direction, with a harmonic mean of 0.54. Their density-of-states mass, with all bands and valleys, is 6.77 mₑ. At the edge's own wavevector, the next band of its spin lies 4.16 eV higher. Among the states within 0.1 eV of the edge, that vertical distance falls to about 3.69 eV.", "Holes: 0.15 mₑ along b and over 180 across that direction, with a harmonic mean of 0.46. Their density-of-states mass, with all bands and valleys, is 5.99 mₑ. At the edge's own wavevector, the next band of its spin lies 0.65 eV lower. Among the states within 0.1 eV of the edge, that vertical distance falls to about 0.53 eV.", "The gap of these bands, 0.42 eV, is well under HSE06's, 1.82, so a light band's mass is probably too light.", "The magnetic cell is twice as large as the crystal's primitive cell. That folds the bands, so the next band can be the same one, brought from another wavevector.", "A check of the slopes at some points suggests that the interpolation makes the electrons about 12% too heavy.", "A check of the slopes at some points suggests that the interpolation makes the holes about 9% too heavy.", "The remaining notes are on the crystal's structure and ground state.", "In r²SCAN, a gap as narrow as this crystal's is often half the real one, or less."]}, "run_times": {"this_property": ["r²SCAN single point with band energies, 6 runs (22 atoms, 270 k-points, spin-polarised): from 1.9 min (bands at 74 k-points) to 3.1 min (bands at 291 k-points) on 16 vCPUs (Intel Xeon), summing to 14 min.", "BoltzTraP2, band interpolation and Boltzmann transport (22 atoms, 4 bands, 605 irreducible k-points): 5 s on 4 vCPUs (Intel Xeon).", "Together these used 3.8 vCPU-hours."]}}